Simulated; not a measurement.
{"step": "cyclo[CH(O)CH2CH2CHCHCH]* → cyclo[CCHCH(O)CH2CH2CH]* + H*", "face": "W(110)", "about": "Part of a network of reactions for the thermal atomic layer deposition of W on itself. The slab was cut from the crystal at rev-vdW-DF2's lattice (a = 3.172 Å), and is 6.7 Å thick, with its lowest 50% of atoms held. In rev-vdW-DF2's tests of this slab with Cl, CO and an adatom, a finer k-mesh than the energies' moved an energy of adsorption by up to 0.04 eV (2.1%), a wider cell (where the site was the same) by 0.010 eV (0.5%), and more held layers by 0.02 eV (0.8%), where the percentages are of those energies' mean size.", "method": "Plane-wave PAW DFT in our DFT code. rev-vdW-DF2 made the structures and vibrations, from starts that learned potentials proposed, and r²SCAN+rVV10, optB88-vdW and RPBE are single points on those structures. optB88-vdW is close kin to rev-vdW-DF2, so their agreement shows little, and RPBE has no dispersion, so it binds large fragments too weakly. A star marks what is adsorbed. Each fragment is alone in its cell on a clean face, where a film that grows is crowded and rough. Energies are electronic, with no zero-point energy unless they say so. The slab is W64, with its lowest 32 atoms held, in a cell of 1.14 nm² by 25 Å, with a dipole correction. Its k-mesh is 3×3 for structures and 3×3 for energies, which are extrapolated from a Gaussian smearing of 0.2 eV. Each energy had a search for lower electronic states. rev-vdW-DF2's also tested for a magnet, and the other methods have spin only where it found one. Wavenumbers are with the slab held still, so by the reduced mass the stretch of a bond to one of its atoms is too low, by up to about half where that atom is much the lighter. Reactants and products are each at their lowest found, and apart, from runs that aren't among those timed here. Atoms count as bonded within 1.22 times the sum of their covalent radii plus 0.1 Å, and hollows of different stacking aren't told apart.", "search": "The learned potential PET-MAD began 18 scans and 40 guesses with the bonds half made, and refined the lowest, which it also tried at 24 other places. Another learned potential climbed from 32 copies of the lowest tops. DFT tried 1 of the lowest paths, and a lower one may exist. Moves between sites and conformers are taken to be faster than the step. One calculator jumped between all these structures, which is the likely cause of any warning on its trajectory's energy.", "known_errors": ["Against 15 barriers of small molecules on Ru, Rh, Ir and NiAl, derived from measurements (three are those of functionals that match molecular beams, one of them RPBE), the mean absolute error was 0.41 eV (46% of the mean size) in rev-vdW-DF2, 0.50 (55%) in r²SCAN+rVV10, 0.35 (39%) in optB88-vdW and 0.16 (18%) in RPBE. On average rev-vdW-DF2 put the 7 from the gas 0.56 eV (77%) too low, the 5 splittings on the surface 0.29 eV (31%) too low and the 3 recombinations 0.28 eV (22%) too high. In rev-vdW-DF2, 29 differences between them of over 0.2 eV (0.87 on average) were 58% off, and 86% had the right sign. So rev-vdW-DF2 missed our pass mark (0.2 eV and 25%, with differences under 50% off and 85% right in sign). RPBE met it. Trends between faces are barely tested. No measured case had a halogen, a precursor or a large ligand, or was on Mo or a silicide.", "A random 162 steps were searched again on PET-MAD alone, about three times as hard and from another seed. In rev-vdW-DF2 its top was over 0.1 eV lower (about 14% of a typical barrier) in 24, and that much higher in 11. Only 10 of the lower ones were converged saddles that lead to the products, and those were at most 0.5 eV lower.", "As a test of the program alone, VASP made r²SCAN+rVV10 single points on the same structures for 1099 steps of smaller fragments without spin. Its barriers differed from our DFT code's by a mean 0.004 eV (0.6% of their mean size), and by at most 0.03."], "outcome": "The top is a saddle that was converged on DFT's forces, with a negative curvature along its mode. DFT relaxations from its two sides gave the structures before and after it. Those could stop at 0.05 eV/Å, so either may be a shelf and no true minimum.", "top_above_the_reactants_eV": {"rev-vdW-DF2": 0.42, "r²SCAN+rVV10": 0.44, "optB88-vdW": 0.47, "RPBE": 0.45, "range": "0.05 eV, 11% of their mean size (0.05 eV without RPBE)"}, "reaction_energy_eV": {"rev-vdW-DF2": -0.58, "r²SCAN+rVV10": -0.69, "optB88-vdW": -0.54, "RPBE": -0.6, "range": "0.15 eV, 25% of their mean size (0.15 eV without RPBE)", "signs": "agree"}, "rates": {"about": "By transition-state theory, at kT/h over the highest in free energy of the top and the two sides, with no tunnelling, diffusion or count of equivalent paths. Where two fragments meet, a constant is per site, and is to be multiplied by both coverages. The adsorbate's atoms vibrate harmonically on a rigid slab, with imaginary modes and those under 50 cm⁻¹ raised to that, which understates the entropy of what is loosely bound.", "°C": [200, 300, 400], "forward": {"rev-vdW-DF2_zero_point_change_to_the_top_eV": -0.14, "rev-vdW-DF2_prefactor_over_the_top_at_300_°C_per_s": "1.1e+13", "log10_rate_constant_per_s": {"rev-vdW-DF2": [10.0, 10.6, 11.0], "r²SCAN+rVV10": [9.8, 10.4, 10.9], "optB88-vdW": [9.4, 10.1, 10.6], "RPBE": [9.7, 10.4, 10.8], "range": [0.6, 0.5, 0.4], "range_without_RPBE": [0.6, 0.5, 0.4]}}, "backward": {"rev-vdW-DF2_zero_point_change_to_the_top_eV": -0.03, "rev-vdW-DF2_prefactor_over_the_top_at_300_°C_per_s": "1.0e+13", "log10_rate_constant_per_s": {"rev-vdW-DF2": [2.6, 4.4, 5.8], "r²SCAN+rVV10": [1.2, 3.3, 4.8], "optB88-vdW": [2.5, 4.4, 5.7], "RPBE": [2.1, 4.1, 5.4], "range": [1.4, 1.1, 1.0], "range_without_RPBE": [1.4, 1.1, 1.0]}}}, "in_rev-vdW-DF2": {"apart": {"cyclo[CH(O)CH2CH2CHCHCH]*": "O to 2 W; C to 1 W; C to 3 W; C to 2 W; H to 1 W", "H*": "H to 3 W", "cyclo[CCHCH(O)CH2CH2CH]*": "O to 2 W; C to 1 W; C to 3 W; C to 2 W; H to 1 W"}, "along_the_path": {"before": {"eV_against_the_top_on_the_structures_mesh": -0.42, "parting_C6–H7_Å": 1.14, "bonded": "O to 2 W; C to 1 W; C to 2 W (×2); H to 1 W"}, "top": {"eV_against_the_top_on_the_structures_mesh": 0.0, "parting_C6–H7_Å": 1.6, "bonded": "O to 2 W; C to 1 W; C to 3 W; H to 1 W (×2); C to 2 W"}, "after": {"eV_against_the_top_on_the_structures_mesh": -0.93, "parting_C6–H7_Å": 3.05, "bonded": "O to 2 W; C to 1 W; C to 3 W; H to 3 W; C to 2 W; H to 1 W"}}, "at_the_top": {"bonds_to_the_slab_Å": {"O1–W(s)": [2.08, 2.17], "C4–W(s)": [2.21], "C6–W(s)": [2.17, 2.36, 2.5], "H7–W(s)": [1.83], "C8–W(s)": [2.23, 2.44], "H9–W(s)": [2.0]}, "own_bonds_Å": {"O1–C2": 1.47, "C2–C4": 1.51, "C4–C6": 1.47, "C6–C8": 1.49, "C8–H9": 1.16, "C8–C10": 1.54, "C2–C13": 1.53, "C10–C13": 1.54}, "bader_charge_e": -1.75, "bader_charges_e": {"O1": -1.09, "C2": 0.43, "C4": -0.24, "C6": -0.49, "C8": -0.34, "C10": 0.05, "C13": 0.05}, "work_function_eV": {"clean": 5.02, "with_it": 4.2}, "d_band_centre_of_the_bonded_atoms_when_clean_eV": 0.0, "largest_move_of_a_slab_atom_Å": 0.14, "wavenumbers_cm-1": "992i 122 131 164 206 247 314 320 393 440 473 501 539 594 624 742 768 774 804 864 882 914 959 993 1034 1059 1131 1163 1182 1229 1245 1284 1287 1313 1359 1423 1437 1635 2288 2926 2946 2956 2962 2990 3010", "structure_Å": "O1 0.00 0.00 1.68; C2 -0.14 -0.99 2.76; H3 0.86 -1.20 3.15; C4 -0.79 -2.23 2.20; H5 -0.71 -3.13 2.81; C6 -2.11 -1.91 1.62; H7 -2.93 -3.28 1.74; C8 -2.73 -0.58 1.90; H9 -3.89 -0.69 1.92; C10 -2.37 0.14 3.22; H11 -3.18 -0.01 3.95; H12 -2.34 1.22 3.02; C13 -1.03 -0.33 3.82; H14 -1.20 -1.08 4.61; H15 -0.50 0.52 4.28; W(s) -1.51 -0.01 0.12; W(s) 1.31 -0.09 0.07; W(s) -0.54 -2.69 0.05; W(s) -3.33 -2.74 0.04; W(s) -4.24 -0.03 0.06"}}, "run_times": ["a search for a fragment's poses with the learned potential PET-MAD (79 atoms): 658 s on 16 vCPUs (Intel Xeon).", "a search for a step's saddles with the learned potential PET-MAD (79 atoms): 746 s on 16 vCPUs (Intel Xeon).", "rev-vdW-DF2 search for a saddle and its ends in our DFT code, with the learned potential PET-MAD choosing the steps (79 atoms): 4,473 s on 16 vCPUs (Intel Xeon).", "rev-vdW-DF2 relaxation of a slab in our DFT code (64 atoms): 78 s on 16 vCPUs (Intel Xeon).", "rev-vdW-DF2 single point on a slab in our DFT code, with a search for lower electronic states, 3 runs (64 to 79 atoms): 122 to 423 s each on 16 vCPUs (AMD EPYC, Intel Xeon).", "r²SCAN+rVV10 single point on a slab in our DFT code, with a search for lower electronic states, 2 runs (64 to 79 atoms): 151 to 249 s each on 16 vCPUs (AMD EPYC).", "optB88-vdW single point on a slab in our DFT code, with a search for lower electronic states, 2 runs (64 to 79 atoms): 45 to 102 s each on 16 vCPUs (AMD EPYC).", "RPBE single point on a slab in our DFT code, with a search for lower electronic states, 2 runs (64 to 79 atoms): 29 to 83 s each on 16 vCPUs (AMD EPYC, Intel Xeon).", "searches for saddles and their ends with a learned potential, and not DFT (79 atoms): 15 s on one shared H100.", "rev-vdW-DF2 force constants of an adsorbate by finite differences in our DFT code, 3 runs (79 atoms): 1,204 to 1,287 s each on 16 vCPUs (AMD EPYC)."]}